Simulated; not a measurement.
{"material": "amorphous SiO₂/largely crystalline HfO₂ with an oxide layer of 75% Al and 25% P", "family": "dipole layers between amorphous silica and largely crystalline hafnia", "design": {"dopant": "Al", "codopant": "P", "share": 25}, "added_cations_1e14_per_cm2": {"Al": 5.44, "P": 1.81}, "method": "Learned potentials made this structure. NEP89 quenched the two films, and PET-MAD relaxed them, and then, with every mass set to 25 u, melted the middle of the stack at 5000 K, held it at 3200 K for 4.5 ps, cooled it to 1400 K in 9 ps and then to 100 K, and relaxed it. r²SCAN at 500 eV (PAW, Γ point, dipole correction) then relaxed it for up to 12 steps, towards 0.12 eV/Å. Atoms tagged 0 stayed where the potentials put them, and those tagged 2 moved as one body. The undoped stacks' and crystalline oxides' values were calculated beforehand in the DFT code, with the same PAW files. A threshold shift is the vacuum step of a blank, which is the same stack with a layer of HfO₂, less this stack's. In trials with P alone, no chain of bonds joined the silica to the hafnia in 3 of 16 cells. The shift of such a cell is that of two separate faces with the oxide between them, and not of a bonded gate stack.", "check_against_measurements": "This method missed its check: for six elements, differences between mean shifts were 0.32 V off, where 0.25 was allowed and predicting no change gives 0.44. That supports a large change's direction, and not its size. The other quantities are unchecked. Measured with Al alone, in other stacks: +40 mV for each 10¹⁴/cm² (Suarez-Segovia et al., IEEE Electron Device Letters), and +0.12 V for 0.56 nm of its oxide (Zheng et al., IEEE Transactions on Electron Devices, 2022). No measured shift was compared for P.", "limits": "There is no silicon channel, gate metal or fixed charge, and the layer was put at the interface by hand. The potentials have no explicit long-range electrostatics. PET-MAD's energies favour large dipoles more than r²SCAN's do, so it probably exaggerates differences between layers. The slab's free faces can set its gap. The melt's height is fixed by an assumed volume for each oxide, which the added thickness mostly repeats.", "note": "This is one small glass. Its step scatters from glass to glass by 0.6 to 1.2 V, depending on the layer, so only the mean of many is a prediction. A state's shares are as the DFT code divides it among the atoms, and another division would give other shares.", "zero_of_the_shifts": "The blank only adds HfO₂ to HfO₂, which should shift nothing, yet its vacuum step lies 0.26 ± 0.05 V from that of the stack with no layer, for an unknown cause. So the zero of these shifts is unsure by about that much, and those from the blank were mostly more negative than the measured ones.", "threshold_shift_of_all_cells_V": {"mean": 0.041, "standard_error": 0.094, "cells": 127, "mean_from_the_stack_with_no_layer": 0.302}, "r2SCAN": {"vacuum_step_hafnia_less_silica_eV": -0.605, "slab_gap_eV": 4.195, "highest_filled_state_shares": {"Si": 0.0, "O": 0.95, "Hf": 0.04, "P": 0.0, "Al": 0.01}, "lowest_empty_state_shares": {"Si": 0.02, "O": 0.47, "Hf": 0.47, "P": 0.0, "Al": 0.04}, "threshold_shift_V": -0.788, "largest_force_left_eV_per_angstrom": 0.11, "dopants": {"Al": {"effective_coordination_number": 3.9, "oxygen_bond_angstrom": 1.774, "share_of_its_oxygens_on_Si": 0.37, "share_of_its_oxygens_on_Hf": 0.58}, "P": {"effective_coordination_number": 3.97, "oxygen_bond_angstrom": 1.535, "share_of_its_oxygens_on_Si": 0.25, "share_of_its_oxygens_on_Hf": 0.62}}, "Si_O_Si_bridges": 42, "oxygens_on_one_Si": 12, "O_O_bonds": 0}, "structure_from_the_learned_potentials": {"cell_angstrom": [10.5, 10.5, 29.0], "elements": "Si O O O O O O O O O Si Si O Si O O O O O Si O O Si Si Si O O Si O O O O O Si Si Si Si O O O Si O Si O O Si O Si O O O O O O O Si Si O O Si O Si Si O O Si O O O O O Si Hf Hf O Hf Hf O O O Hf O Hf O O O O O O O O O O O Hf Hf O O O O O O O O O O O Hf O O O Hf O Hf Hf O Hf O O Hf O Hf Hf O O Hf O O Hf O O Hf Hf O Hf O O O Hf O Hf O O Hf P O O O O O Al O Al O O O Al Al P O Al Al O O O O", "tags": "0100100000001111101000011001101000111101010101101010101100100110000111101112121222122222222111221122211212211212121112121222111221112121111212211111111111111111111111", "positions_angstrom": [[1.001, 0.464, 6.286], [0.576, 9.43, 10.142], [0.733, 9.462, 5.659], [10.414, 1.648, 5.944], [0.475, 7.82, 12.117], [9.079, 9.995, 8.623], [3.467, 5.588, 7.498], [7.79, 6.24, 5.298], [2.524, 7.428, 5.673], [0.857, 7.606, 7.611], [3.625, 1.691, 6.75], [9.263, 5.832, 5.881], [9.36, 10.159, 14.741], [4.041, 2.037, 11.117], [8.955, 1.447, 12.64], [7.958, 3.883, 12.193], [6.79, 6.372, 11.669], [1.061, 4.887, 7.848], [2.743, 8.976, 11.538], [0.24, 6.236, 8.241], [2.949, 3.075, 7.236], [9.174, 3.035, 7.978], [0.988, 7.881, 6.008], [7.903, 5.265, 11.327], [1.185, 2.67, 10.461], [4.939, 6.402, 5.35], [7.831, 2.153, 5.92], [2.798, 9.328, 16.118], [0.387, 6.336, 9.849], [4.55, 7.909, 7.43], [4.792, 2.454, 9.712], [6.599, 3.22, 7.978], [0.977, 0.293, 7.892], [2.572, 4.368, 8.111], [8.905, 2.682, 11.594], [0.044, 0.045, 9.153], [0.23, 6.399, 11.463], [7.404, 8.912, 10.456], [10.41, 6.859, 5.288], [5.443, 8.523, 12.188], [3.802, 6.824, 6.465], [8.126, 2.307, 10.189], [9.294, 2.764, 6.354], [7.873, 4.818, 9.739], [5.089, 1.95, 6.082], [6.312, 7.804, 11.058], [2.181, 3.723, 9.623], [7.906, 3.385, 8.955], [2.408, 1.922, 11.274], [3.947, 0.714, 7.983], [8.323, 2.015, 15.082], [9.305, 6.053, 7.505], [0.26, 1.505, 9.817], [6.349, 5.993, 7.46], [1.191, 5.391, 12.328], [8.328, 0.8, 13.987], [7.565, 9.588, 8.954], [6.233, 4.165, 5.523], [0.724, 10.321, 12.647], [6.339, 5.727, 5.853], [6.504, 0.295, 8.728], [5.052, 0.901, 9.162], [1.173, 9.192, 11.631], [2.498, 0.951, 5.838], [7.126, 8.416, 7.935], [6.422, 2.822, 6.391], [9.533, 4.225, 5.628], [9.224, 6.031, 11.756], [5.506, 7.318, 9.722], [4.548, 2.586, 12.48], [4.547, 0.386, 10.714], [5.906, 7.376, 8.165], [1.508, 2.94, 19.552], [7.189, 0.28, 18.076], [9.151, 5.061, 18.211], [8.79, 7.076, 23.283], [5.102, 3.092, 19.628], [1.786, 8.33, 21.699], [3.907, 7.058, 19.075], [1.789, 0.356, 21.893], [3.539, 9.742, 22.182], [5.288, 8.33, 21.701], [5.542, 9.995, 15.011], [0.042, 5.926, 23.707], [3.538, 3.119, 23.654], [8.789, 5.604, 21.897], [0.039, 8.366, 23.656], [5.287, 3.08, 21.697], [7.035, 3.118, 23.653], [7.038, 8.368, 23.658], [3.54, 0.679, 23.707], [6.964, 3.873, 19.975], [5.6, 9.272, 18.189], [8.212, 2.288, 17.61], [3.539, 4.491, 22.182], [0.039, 9.741, 22.185], [6.998, 8.532, 15.343], [3.208, 1.839, 19.129], [0.039, 3.118, 23.652], [7.038, 0.679, 23.712], [1.789, 3.081, 21.697], [3.762, 0.166, 16.284], [1.521, 4.135, 17.853], [3.54, 5.928, 23.71], [3.601, 5.609, 16.24], [8.788, 8.33, 21.701], [5.291, 0.355, 21.893], [1.971, 8.194, 19.483], [4.564, 2.826, 15.383], [5.288, 5.605, 21.894], [1.358, 6.67, 18.151], [7.038, 9.741, 22.187], [0.128, 4.386, 20.175], [1.79, 7.076, 23.281], [4.013, 0.1, 18.449], [6.424, 0.59, 16.324], [0.036, 5.449, 16.915], [8.788, 0.354, 21.898], [9.825, 3.644, 16.121], [5.289, 1.826, 23.281], [4.815, 4.14, 17.974], [8.789, 1.826, 23.282], [5.288, 7.076, 23.283], [7.037, 5.929, 23.707], [5.765, 6.036, 14.774], [5.357, 4.427, 16.101], [5.687, 1.317, 18.95], [0.039, 0.679, 23.708], [1.79, 1.828, 23.28], [3.327, 9.641, 20.048], [10.32, 2.016, 19.284], [3.106, 5.416, 18.201], [7.037, 4.492, 22.182], [2.507, 9.178, 17.727], [0.04, 4.492, 22.182], [8.9, 6.992, 16.041], [8.619, 9.33, 17.584], [7.129, 7.22, 19.552], [8.629, 8.411, 19.561], [1.792, 5.606, 21.891], [8.943, 3.515, 19.457], [3.535, 8.369, 23.652], [8.788, 3.08, 21.699], [3.289, 2.112, 14.095], [8.456, 3.019, 16.236], [7.543, 9.969, 19.96], [10.433, 3.3, 11.339], [7.362, 4.08, 16.058], [1.579, 1.402, 14.722], [6.899, 0.201, 13.705], [0.714, 10.472, 14.347], [4.114, 0.119, 13.583], [4.174, 9.685, 12.077], [2.414, 3.939, 13.849], [4.005, 8.372, 15.457], [0.875, 5.634, 14.914], [5.65, 7.488, 18.645], [4.109, 6.701, 14.94], [1.834, 5.336, 13.758], [2.958, 6.393, 13.688], [7.047, 6.819, 15.848], [8.704, 8.792, 15.881], [1.435, 9.204, 15.318], [0.143, 8.905, 19.849], [6.059, 6.488, 17.234], [3.385, 4.318, 20.027]]}, "structure_after_r2SCAN": {"cell_angstrom": [10.5, 10.5, 29.0], "elements": "Si O O O O O O O O O Si Si O Si O O O O O Si O O Si Si Si O O Si O O O O O Si Si Si Si O O O Si O Si O O Si O Si O O O O O O O Si Si O O Si O Si Si O O Si O O O O O Si Hf Hf O Hf Hf O O O Hf O Hf O O O O O O O O O O O Hf Hf O O O O O O O O O O O Hf O O O Hf O Hf Hf O Hf O O Hf O Hf Hf O O Hf O O Hf O O Hf Hf O Hf O O O Hf O Hf O O Hf P O O O O O Al O Al O O O Al Al P O Al Al O O O O", "tags": "0100100000001111101000011001101000111101010101101010101100100110000111101112121222122222222111221122211212211212121112121222111221112121111212211111111111111111111111", "positions_angstrom": [[1.001, 0.464, 6.286], [0.602, 9.411, 10.112], [0.733, 9.462, 5.659], [10.414, 1.648, 5.944], [0.55, 7.844, 12.108], [9.079, 9.995, 8.623], [3.467, 5.588, 7.498], [7.79, 6.24, 5.298], [2.524, 7.428, 5.673], [0.857, 7.606, 7.611], [3.625, 1.691, 6.75], [9.263, 5.832, 5.881], [9.58, 10.264, 14.618], [4.085, 2.071, 11.087], [9.194, 1.479, 12.514], [8.03, 3.878, 12.178], [6.875, 6.384, 11.647], [1.061, 4.887, 7.848], [2.836, 8.949, 11.431], [0.24, 6.236, 8.241], [2.949, 3.075, 7.236], [9.174, 3.035, 7.978], [0.988, 7.881, 6.008], [7.987, 5.272, 11.334], [1.233, 2.681, 10.435], [4.939, 6.402, 5.35], [7.831, 2.153, 5.92], [3.061, 9.452, 15.939], [0.381, 6.36, 9.841], [4.55, 7.909, 7.43], [4.822, 2.466, 9.672], [6.599, 3.22, 7.978], [0.977, 0.293, 7.892], [2.572, 4.368, 8.111], [8.99, 2.721, 11.52], [0.049, 0.042, 9.156], [0.306, 6.414, 11.459], [7.427, 8.911, 10.45], [10.41, 6.859, 5.288], [5.494, 8.52, 12.199], [3.802, 6.824, 6.465], [8.134, 2.304, 10.173], [9.294, 2.764, 6.354], [7.928, 4.821, 9.741], [5.089, 1.95, 6.082], [6.353, 7.799, 11.056], [2.23, 3.738, 9.612], [7.906, 3.385, 8.955], [2.46, 1.943, 11.243], [3.947, 0.714, 7.983], [8.607, 2.136, 14.916], [9.305, 6.053, 7.505], [0.295, 1.496, 9.833], [6.349, 5.993, 7.46], [1.372, 5.435, 12.224], [8.55, 0.888, 13.87], [7.565, 9.588, 8.954], [6.233, 4.165, 5.523], [0.921, 10.372, 12.563], [6.339, 5.727, 5.853], [6.504, 0.295, 8.728], [5.06, 0.909, 9.147], [1.269, 9.189, 11.575], [2.498, 0.951, 5.838], [7.126, 8.416, 7.935], [6.422, 2.822, 6.391], [9.533, 4.225, 5.628], [9.315, 6.014, 11.811], [5.527, 7.319, 9.728], [4.634, 2.662, 12.414], [4.574, 0.407, 10.689], [5.906, 7.376, 8.165], [1.798, 3.123, 19.356], [7.469, 0.445, 17.881], [9.424, 5.206, 17.999], [9.08, 7.263, 23.079], [5.392, 3.253, 19.433], [2.076, 8.517, 21.494], [4.212, 7.234, 18.855], [2.079, 0.542, 21.689], [3.828, 9.929, 21.978], [5.578, 8.517, 21.496], [5.803, 10.088, 14.843], [0.332, 6.113, 23.502], [3.828, 3.306, 23.449], [9.079, 5.79, 21.692], [0.329, 8.553, 23.451], [5.577, 3.267, 21.493], [7.324, 3.305, 23.448], [7.328, 8.556, 23.454], [3.83, 0.866, 23.503], [7.254, 4.021, 19.775], [5.87, 9.439, 17.968], [8.5, 2.441, 17.422], [3.829, 4.678, 21.978], [0.329, 9.928, 21.98], [7.268, 8.65, 15.162], [3.492, 2.018, 18.926], [0.329, 3.305, 23.447], [7.328, 0.866, 23.507], [2.079, 3.268, 21.493], [4.009, 0.312, 16.072], [1.826, 4.307, 17.65], [3.829, 6.115, 23.505], [3.893, 5.745, 16.033], [9.078, 8.517, 21.496], [5.58, 0.542, 21.688], [2.261, 8.362, 19.294], [4.814, 2.952, 15.294], [5.578, 5.792, 21.689], [1.656, 6.829, 17.974], [7.328, 9.928, 21.982], [0.417, 4.577, 19.965], [2.08, 7.262, 23.076], [4.284, 0.278, 18.251], [6.703, 0.704, 16.118], [0.341, 5.596, 16.755], [9.078, 0.541, 21.693], [10.12, 3.781, 15.929], [5.579, 2.013, 23.076], [5.14, 4.327, 17.8], [9.078, 2.014, 23.078], [5.578, 7.263, 23.078], [7.327, 6.116, 23.502], [6.05, 6.161, 14.562], [5.646, 4.568, 15.923], [5.962, 1.485, 18.73], [0.329, 0.866, 23.503], [2.08, 2.015, 23.076], [3.614, 9.822, 19.843], [10.616, 2.193, 19.097], [3.422, 5.587, 18.006], [7.327, 4.679, 21.978], [2.78, 9.343, 17.544], [0.33, 4.679, 21.977], [9.168, 7.117, 15.845], [8.89, 9.485, 17.398], [7.427, 7.404, 19.333], [8.921, 8.593, 19.37], [2.081, 5.793, 21.686], [9.23, 3.683, 19.268], [3.825, 8.556, 23.448], [9.078, 3.267, 21.494], [3.49, 2.179, 14.095], [8.751, 3.164, 16.049], [7.821, 10.151, 19.758], [10.481, 3.397, 11.226], [7.651, 4.211, 15.841], [1.754, 1.501, 14.676], [7.115, 0.328, 13.525], [0.918, 10.574, 14.252], [4.27, 0.201, 13.47], [4.231, 9.693, 12.032], [2.6, 4.003, 13.774], [4.252, 8.481, 15.279], [1.158, 5.812, 14.772], [5.95, 7.661, 18.424], [4.392, 6.818, 14.718], [2.082, 5.414, 13.627], [3.238, 6.425, 13.48], [7.332, 6.931, 15.633], [8.963, 8.898, 15.727], [1.687, 9.292, 15.161], [0.438, 9.075, 19.639], [6.344, 6.641, 17.024], [3.669, 4.497, 19.819]]}, "run_times": ["melt and quench of 2 cells with the learned potential PET-MAD, 64 runs (166 atoms): 2,057 to 5,194 s each on 4 vCPUs (AMD EPYC, Intel Xeon).", "r²SCAN relaxation, 127 runs (166 atoms): 99 to 726 s each on 16 vCPUs (AMD EPYC, Intel Xeon).", "HSE06 single point, 4 runs (166 atoms): 439 to 823 s each on 16 vCPUs (AMD EPYC, Intel Xeon)."]}